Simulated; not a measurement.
{"formula": "Al2Mo3O12", "space_group": "P2_1/c", "property": "the electronic and static permittivities, Born charges and optical vibrations at Γ", "method": {"name": "the dielectric response, starting from the crystal as relaxed in r²SCAN", "program": "our DFT code", "run_in": "r²SCAN", "as_run": ["Our DFT code calculated the response to a field and the vibrations at Γ by perturbation theory in r²SCAN, for the relaxed crystal."], "by_quantity": ["birefringence: r²SCAN, of the electrons alone, at long wavelengths; in size", "refractive index: r²SCAN, of the electrons alone, at long wavelengths"], "in_general": "Perturbation theory gives the electronic permittivity and, except in most magnets, the Born charges. Where it can't take the ground state's functional, another stands in. Harmonic vibrations give the ions' part. Against measurements, r²SCAN's electronic permittivity was typically 5% off (HSE06's 2%), at worst 31% high or 66% low, and the top frequency 3%. Across 120 crystals, r²SCAN's static permittivity was typically 4% off below 20, and 21% above. Our DFT code gives the electrons' response and force constants. A repeat uses VASP. Our own scripts take slopes where runs give only forces or Berry phases, impose symmetry and sum rules, find the modes, and apply Gonze and Lee's formulas."}, "notes": ["Our DFT code calculated the response to a field and the vibrations at Γ by perturbation theory in r²SCAN, for the relaxed crystal."], "structure": {"cell": {"a": 15.445, "b": 9.054, "c": 15.405, "beta": 109.15}, "sites": [["Al", "4e", 0.0509, 0.0394, 0.1768], ["Al", "4e", 0.1847, 0.0274, 0.5664], ["Al", "4e", 0.3177, 0.5353, 0.4364], ["Al", "4e", 0.4207, 0.5216, 0.8119], ["Mo", "4e", 0.018, 0.7467, 0.0152], ["Mo", "4e", 0.1337, 0.1238, 0.7745], ["Mo", "4e", 0.217, 0.6261, 0.8642], ["Mo", "4e", 0.2544, 0.1132, 0.1132], ["Mo", "4e", 0.3828, 0.6162, 0.2333], ["Mo", "4e", 0.4879, 0.2478, 0.4926], ["O", "4e", 0.0066, 0.6088, 0.5872], ["O", "4e", 0.0185, 0.6842, 0.4078], ["O", "4e", 0.0462, 0.4981, 0.2794], ["O", "4e", 0.0742, 0.1234, 0.5025], ["O", "4e", 0.0961, 0.191, 0.2646], ["O", "4e", 0.1205, 0.6502, 0.0673], ["O", "4e", 0.1263, 0.5972, 0.7605], ["O", "4e", 0.1476, 0.0732, 0.1267], ["O", "4e", 0.1665, 0.0821, 0.6785], ["O", "4e", 0.1987, 0.5285, 0.9553], ["O", "4e", 0.2317, 0.1079, 0.8731], ["O", "4e", 0.2287, 0.683, 0.3872], ["O", "4e", 0.25, 0.2057, 0.5699], ["O", "4e", 0.2762, 0.5147, 0.537], ["O", "4e", 0.2933, 0.5675, 0.1335], ["O", "4e", 0.3203, 0.5662, 0.8517], ["O", "4e", 0.3415, 0.1, 0.2205], ["O", "4e", 0.359, 0.5587, 0.3324], ["O", "4e", 0.3942, 0.6898, 0.7354], ["O", "4e", 0.4081, 0.1098, 0.9852], ["O", "4e", 0.4038, 0.68, 0.4996], ["O", "4e", 0.4497, 0.138, 0.3937], ["O", "4e", 0.4838, 0.529, 0.2312], ["O", "4e", 0.4995, 0.6416, 0.9079]], "relaxed_in": "r²SCAN", "starting_structure": "a measured one from the Crystallography Open Database"}, "values": {"electronic_permittivity": 3.08, "static_permittivity": 6.7, "refractive_index": 1.755, "birefringence": 0.021, "lowest_optical_vibration_at_Γ_in_cm⁻¹": 36, "highest_vibration_at_Γ_without_the_longitudinal_shift_in_cm⁻¹": 1044, "highest_vibration_at_Γ_with_the_longitudinal_shift_in_cm⁻¹": 1045}, "notes_on_the_results": {"notes": ["Electronic permittivity ε∞, with the ions held: 3.08 along b, and from 3.04 to 3.11 in the plane of a and c, with a mean of 3.08. Well below the gap and above the vibrations, the mean gives a refractive index of 1.755, and the birefringence is 0.021.", "Born charges in e, as means over directions, with their range over an element's sites: Al +4.31 to +4.46, Mo +3.77 to +3.95, O −1.85 to −1.61.", "Static permittivity, with the ions free and the cell held: 6.79 along b, and from 6.49 to 6.78 in the plane of a and c, with a mean of 6.69. Of the 3.61 that the ions add to the mean, 0.26 comes from the vibration at 435 cm⁻¹ (kinetic energy 50% Al and 41% O). The lowest vibration that adds 0.1 or more is at 377 cm⁻¹ (70% O and 21% Al), and adds 0.25. The polar vibrations' mean frequency, weighted by what each adds and taken over inverse squares, is 372 cm⁻¹. That leaves out those under 109 cm⁻¹, which together add only 0.10.", "Optical vibrations at Γ, without the longitudinal shift, run from 36 to 1044 cm⁻¹, and number 405. The lowest one's kinetic energy is 53% O and 42% Mo, and the highest one's 89% O and 11% Mo. With the field that a long polar wave brings, the highest frequency in any direction is 1045 cm⁻¹."]}, "run_times": {"this_calculation": ["Our DFT code, r²SCAN DFPT Γ-point phonons, permittivity and Born charges with their ground state (136 atoms, 9 k-points, further k-points of its own for the field's response): 75 min on 16 vCPUs (AMD EPYC)."]}}